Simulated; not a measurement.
{"formula": "RbMnBr3", "space_group": "P6_3cm", "property": "piezoelectric response", "method": {"name": "r²SCAN+U+rVV10 (U = 1.7 eV on Mn), from the Berry phases and stresses of strained cells, the Born charges and the vibrations at Γ, at 0 K, with those charges from Berry phases, and with the electronic permittivity in HSE06, in its magnetic order and averaged over that order's domains", "program": "dft", "known_error": "In our tests of r²SCAN on three crystals like wurtzite, d₃₃ was 2 to 20% from the measured one, and a soft crystal's coefficients, or those whose electrons' and atoms' parts largely cancel, can be much further off; none of those tests was on a magnet."}, "notes": ["Perturbation theory here doesn't take r²SCAN with spin, so the electronic permittivity, on which k² and g rest in part, is HSE06's. In our tests HSE06's electronic permittivity was 5% below the measured one in MnO, and 7 to 25% below PBEsol+U's in four oxides.", "The coefficients are the independent ones of one structural domain, in Voigt's notation, with x along a and y in the plane of a and b. e is for a held strain, and d for a free crystal. Both change sign in the inverted crystal.", "The remaining notes are on the crystal's structure and ground state.", "In our tests on five chlorides and bromides, the gap in r²SCAN with a U was up to 1.5 eV too narrow.", "r²SCAN+U+rVV10 can choose the wrong magnetic order, or give one to a crystal that really has none."], "caution": "Some of these results are doubtful; see the notes after them.", "values": {"largest_longitudinal_e_C_per_m2": 0.21, "largest_longitudinal_d_pC_per_N": null, "largest_shear_d_pC_per_N": null, "size_of_hydrostatic_d_pC_per_N": null, "largest_longitudinal_g_mV_m_per_N": null, "largest_thickness_coupling_k2_percent": null, "largest_shear_thickness_coupling_k2_percent": null, "largest_clamped_film_e31f_C_per_m2": 0.09, "largest_harvesting_figure_GPa": 0.08, "e_C_per_m2": {"e15": -0.02, "e31": 0.01, "e33": -0.21}, "d_pC_per_N": null, "elastic_constants_GPa": {"C11": 34.1, "C12": 12.5, "C13": 11.2, "C33": 33.4, "C44": 3.1}}, "structure": {"cell": {"a": 12.806, "c": 6.483}, "sites": [["Rb", "6c", 0.3354, 0, 0], ["Mn", "2a", 0, 0, 0.1787], ["Mn", "4b", "1/3", "2/3", 0.2949], ["Br", "6c", 0.1668, 0, 0.4264], ["Br", "12d", 0.1673, 0.499, 0.5464]], "relaxed_in": "r²SCAN+U+rVV10 (U = 1.7 eV on Mn)", "starting_structure": "a calculated one from the Open Quantum Materials Database"}, "ground_state": {"method": "r²SCAN+U+rVV10", "program": "dft", "energy_above_hull_meV_per_atom": 0, "magnetic_order": "antiferromagnetic"}, "notes_on_the_results": {"notes": ["Strain coefficients, for a free crystal, as calculated but too unsure to count: d₁₅ = −7.3, d₃₁ = 2.2 and d₃₃ = −7.7 pC/N.", "The longitudinal e is largest in size along c, at −0.21 C/m². Of that, 0.00 comes from the electrons with the atoms held, and −0.21 from the atoms' shifts, to which the vibration at 23 cm⁻¹ (80% Br and 19% Mn, by kinetic energy) gives −0.13.", "The coupling k² of a plate's longitudinal thickness vibration is too unsure to count as a result, since a strain or a vibration is so soft that a small error in its stiffness would change it by more than a quarter. A shear thickness vibration's k² is too unsure to count as a result, since a small error in the forces would change it by more than a quarter.", "In a film that its substrate holds in the plane, the transverse coefficient e₃₁,f, which is the charge on its faces for a stretch in the plane, is up to 0.09 C/m² in size, with the film's normal along c. With that normal, e₃₁,f is +0.09 C/m² for any stretch in the plane. Of the +0.09, 0.00 comes from the electrons with the atoms held, and +0.09 from the atoms' shifts, to which the vibration at 23 cm⁻¹ (80% Br and 19% Mn, by kinetic energy) gives +0.06. The harvesting figure e₃₁,f²/ε is up to 0.08 GPa, with the normal along c, where the film's relative permittivity is 10.0.", "The strain coefficients d are too unsure to count one by one, since together they would change by more than a quarter with C₁₁, C₂₂, … C₆₆ each 1 GPa stiffer and the vibrations stiffer by their likely error. Most of that change comes from the vibrations, the lowest of which is at 8 cm⁻¹. So stiffened, the largest longitudinal d would be 5.0 pC/N, a plate's largest voltage coefficient g would be 59.7 mV m/N and the largest shear coefficient would be 4.6 pC/N. The hydrostatic coefficient is too unsure to count as a result, since a small error in the forces would change it by more than a quarter. The least principal strain coefficient for a field along the polar axis is too unsure to count as a result, since a small error in the forces would change it by more than a quarter.", "Those oversensitive figures came out as follows: the longitudinal k² 1.5%, the shear k² 0.8%, the largest longitudinal d 7.7 pC/N, a plate's largest g 87.4 mV m/N, the largest shear coefficient 7.5 pC/N, the hydrostatic coefficient 3.4 pC/N and the least principal strain coefficient −2.2 pC/N.", "The lowest vibration at Γ, at 8 cm⁻¹, is too near zero to tell whether the crystal would distort.", "For comparison, the crystal was relaxed again and calculated wholly in PBEsol, with a U of 3.9 eV on Mn, without dispersion forces. Its volume there is 1.2% larger. Its gap on the k-mesh is then 3.55 eV. That gives a largest longitudinal e of 0.24 C/m² and d of 8.6 pC/N, though a small error in the forces would change that d by more than a quarter. That relaxation, and any run in PBEsol with phonons or Berry phases, count in this record's times, but not in its values."]}, "run_times": {"this_property": ["r²SCAN+U+rVV10 finite-difference Γ-point phonons with their ground state (30 atoms, 16 k-points, spin-polarised): 38 min on 16 vCPUs (Intel Xeon).", "r²SCAN+U+rVV10 single point with Berry-phase polarisation, 36 runs (30 atoms, 16 k-points, spin-polarised): 12 to 88 s each on 16 vCPUs, summing to 23 min.", "HSE06 single point (30 atoms, 12 k-points, spin-polarised): 3.7 min on 16 vCPUs (Intel Xeon).", "HSE06 DFPT permittivity and Born charges with their ground state (30 atoms, 12 k-points, further k-points of its own for the field's response, spin-polarised): 19 min on 32 vCPUs (Intel Xeon).", "PBEsol+U single point (30 atoms, 16 k-points, spin-polarised): 35 s on 4 vCPUs (AMD EPYC).", "PBEsol+U single point (30 atoms, 45 k-points, spin-polarised): 35 s on 16 vCPUs (AMD EPYC).", "PBEsol+U relaxation (30 atoms, 16 k-points, spin-polarised, 5 steps): 25 s on 16 vCPUs (AMD EPYC).", "PBEsol+U single point with band energies, 2 runs (30 atoms, 45 k-points, spin-polarised): 42 s (bands at 13 k-points) and 96 s (bands at 33 k-points) on 16 vCPUs (AMD EPYC).", "PBEsol+U DFPT Γ-point phonons, permittivity and Born charges with their ground state (30 atoms, 16 k-points, further k-points of its own for the field's response, spin-polarised): 3.2 min on 16 vCPUs (AMD EPYC).", "PBEsol+U single point with Berry-phase polarisation (30 atoms, 16 k-points, spin-polarised): 20 s on 4 vCPUs (AMD EPYC).", "PBEsol+U single point with Berry-phase polarisation, 4 runs (30 atoms, 16 k-points, spin-polarised): 18 to 36 s each on 16 vCPUs, summing to 1.8 min.", "Together these used 29 vCPU-hours."]}}